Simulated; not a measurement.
{"formula": "C10H11NO8Zn", "space_group": "P2_1", "property": "electric field gradients and quadrupole couplings", "method": {"name": "r²SCAN+rVV10", "program": "dft", "known_error": "In our tests on 74 crystals, 83 quadrupole couplings of various elements lay typically 10% from the measured ones, and within 25% four times in five, though small ones can be far off."}, "notes": ["The gradients are for atoms at rest. Vzz is the tensor's principal value of largest size. A coupling is the size of eQVzz/h, for the isotope's tabulated quadrupole moment Q (Stone, IAEA, INDC(NDS)-0833, 2021). A site's number counts its element's sites in the structure's order.", "Our tests had no ²H, and no ¹⁴N in a molecule. Where water or a CH₃, NH₃ or NH₄ group turns, a measured coupling is an average, and can be far smaller.", "The remaining notes are on the crystal's structure and ground state.", "The gap in r²SCAN+rVV10 is typically 20 to 30% too narrow, by our tests."], "caution": "Some of these results are doubtful; see the notes after them.", "structure": {"cell": {"a": 4.842, "b": 9.745, "c": 11.302, "beta": 95.07}, "sites": [["N", "2a", 0.1843, 0.0073, 0.2777], ["H", "2a", 0.0337, 0.1355, 0.7027], ["H", "2a", -0.0175, -0.0075, 0.2454], ["H", "2a", 0.0192, 0.0921, 0.0603], ["H", "2a", 0.1151, 0.2576, 0.6261], ["H", "2a", 0.0394, 0.9662, 0.4425], ["H", "2a", 0.1663, 0.3855, 0.3889], ["H", "2a", 0.2255, 0.1206, 0.4398], ["H", "2a", 0.5021, 0.0711, 0.677], ["H", "2a", 0.3499, 0.5493, 0.2008], ["H", "2a", 0.3686, 0.6624, 0.6453], ["H", "2a", 0.3595, 0.9016, 0.9619], ["Zn", "2a", 0.3457, 0.805, 0.2365], ["C", "2a", 0.0938, 0.8651, 0.7491], ["C", "2a", 0.1804, 0.295, 0.92], ["C", "2a", 0.2033, 0.1441, 0.0995], ["C", "2a", 0.2181, 0.0149, 0.4075], ["C", "2a", 0.3213, 0.248, 0.0359], ["C", "2a", 0.3129, 0.1119, 0.2144], ["C", "2a", 0.3365, 0.7856, 0.8003], ["C", "2a", 0.4553, 0.6826, 0.7353], ["C", "2a", 0.4479, 0.8186, 0.9143], ["C", "2a", 0.5261, 0.4378, 0.5409], ["O", "2a", 0.009, 0.8322, 0.6384], ["O", "2a", -0.0163, 0.9544, 0.8054], ["O", "2a", 0.0442, 0.7048, 0.3522], ["O", "2a", 0.0727, 0.7637, 0.0987], ["O", "2a", 0.312, 0.3677, 0.8509], ["O", "2a", 0.4203, 0.3499, 0.6055], ["O", "2a", 0.4327, 0.465, 0.4367], ["O", "2a", 0.4947, 0.6067, 0.2412]], "relaxed_in": "r²SCAN+rVV10", "starting_structure": "a measured one from the Crystallography Open Database"}, "values": {"sites": {"N": {"Vzz_1e21_V_per_m2": -7.86, "asymmetry": 0.36, "Vzz_axis": "at 72° to the line to its nearest atom, an H", "isotope": "14N", "quadrupole_coupling_size_MHz": 3.88, "highest_NQR_line_MHz": 3.26}, "H1": {"Vzz_1e21_V_per_m2": 3.96, "asymmetry": 0.1, "isotope": "2H", "quadrupole_coupling_size_MHz": 0.274, "highest_NQR_line_MHz": 0.212}, "H2": {"Vzz_1e21_V_per_m2": 3.12, "asymmetry": 0.18, "isotope": "2H", "quadrupole_coupling_size_MHz": 0.216, "highest_NQR_line_MHz": 0.172}, "H3": {"Vzz_1e21_V_per_m2": 2.82, "asymmetry": 0.06, "isotope": "2H", "quadrupole_coupling_size_MHz": 0.195, "highest_NQR_line_MHz": 0.149}, "H4": {"Vzz_1e21_V_per_m2": 3.55, "asymmetry": 0.14, "isotope": "2H", "quadrupole_coupling_size_MHz": 0.245, "highest_NQR_line_MHz": 0.192}, "H5": {"Vzz_1e21_V_per_m2": 2.71, "asymmetry": 0.07, "isotope": "2H", "quadrupole_coupling_size_MHz": 0.187, "highest_NQR_line_MHz": 0.144}, "H6": {"Vzz_1e21_V_per_m2": 2.09, "asymmetry": 0.16, "isotope": "2H", "quadrupole_coupling_size_MHz": 0.145, "highest_NQR_line_MHz": 0.114}, "H7": {"Vzz_1e21_V_per_m2": 2.66, "asymmetry": 0.07, "isotope": "2H", "quadrupole_coupling_size_MHz": 0.184, "highest_NQR_line_MHz": 0.141}, "H8": {"Vzz_1e21_V_per_m2": 3.16, "asymmetry": 0.13, "isotope": "2H", "quadrupole_coupling_size_MHz": 0.218, "highest_NQR_line_MHz": 0.171}, "H9": {"Vzz_1e21_V_per_m2": 3.62, "asymmetry": 0.09, "isotope": "2H", "quadrupole_coupling_size_MHz": 0.25, "highest_NQR_line_MHz": 0.193}, "H10": {"Vzz_1e21_V_per_m2": 2.85, "asymmetry": 0.07, "isotope": "2H", "quadrupole_coupling_size_MHz": 0.197, "highest_NQR_line_MHz": 0.151}, "H11": {"Vzz_1e21_V_per_m2": 2.88, "asymmetry": 0.04, "isotope": "2H", "quadrupole_coupling_size_MHz": 0.199, "highest_NQR_line_MHz": 0.151}, "Zn": {"Vzz_1e21_V_per_m2": 4.17, "asymmetry": 0.57, "isotope": "67Zn", "quadrupole_coupling_size_MHz": 12.3, "highest_NQR_line_MHz": 3.5}, "C1": {"Vzz_1e21_V_per_m2": 3.64, "asymmetry": 0.83}, "C2": {"Vzz_1e21_V_per_m2": 3.77, "asymmetry": 0.41}, "C3": {"Vzz_1e21_V_per_m2": 2.83, "asymmetry": 0.14}, "C4": {"Vzz_1e21_V_per_m2": 2.86, "asymmetry": 0.4}, "C5": {"Vzz_1e21_V_per_m2": 2.41, "asymmetry": 0.44}, "C6": {"Vzz_1e21_V_per_m2": -2.8, "asymmetry": 0.33}, "C7": {"Vzz_1e21_V_per_m2": 2.14, "asymmetry": 0.67}, "C8": {"Vzz_1e21_V_per_m2": 2.46, "asymmetry": 0.08}, "C9": {"Vzz_1e21_V_per_m2": 3.45, "asymmetry": 0.12}, "C10": {"Vzz_1e21_V_per_m2": 4.01, "asymmetry": 0.42}, "O1": {"Vzz_1e21_V_per_m2": 12.4, "asymmetry": 0.18, "isotope": "17O", "quadrupole_coupling_size_MHz": 7.69, "highest_NQR_line_MHz": 2.29}, "O2": {"Vzz_1e21_V_per_m2": -14.3, "asymmetry": 0.25, "isotope": "17O", "quadrupole_coupling_size_MHz": 8.83, "highest_NQR_line_MHz": 2.62}, "O3": {"Vzz_1e21_V_per_m2": -13.6, "asymmetry": 0.84, "isotope": "17O", "quadrupole_coupling_size_MHz": 8.39, "highest_NQR_line_MHz": 2.28}, "O4": {"Vzz_1e21_V_per_m2": -12.1, "asymmetry": 0.76, "isotope": "17O", "quadrupole_coupling_size_MHz": 7.48, "highest_NQR_line_MHz": 2.06}, "O5": {"Vzz_1e21_V_per_m2": -13.4, "asymmetry": 0.63, "isotope": "17O", "quadrupole_coupling_size_MHz": 8.3, "highest_NQR_line_MHz": 2.34}, "O6": {"Vzz_1e21_V_per_m2": -10.3, "asymmetry": 0.9, "isotope": "17O", "quadrupole_coupling_size_MHz": 6.39, "highest_NQR_line_MHz": 1.72}, "O7": {"Vzz_1e21_V_per_m2": -11.0, "asymmetry": 0.78, "isotope": "17O", "quadrupole_coupling_size_MHz": 6.78, "highest_NQR_line_MHz": 1.86}, "O8": {"Vzz_1e21_V_per_m2": -12.4, "asymmetry": 0.78, "isotope": "17O", "quadrupole_coupling_size_MHz": 7.7, "highest_NQR_line_MHz": 2.11}}}, "ground_state": {"method": "r²SCAN+rVV10", "program": "dft", "energy_above_hull_meV_per_atom": 133, "magnetic_order": "none"}, "notes_on_the_results": {"notes": ["By Löwdin's projections, N's p orbital along the axis of Vzz holds 1.67 electrons, and the two across it 1.22 each on average. These counts move charge from anions to cations, so they compare only between sites with like neighbours, and to about 0.03 electron. In our tests such counts followed large changes of a gradient, but not always those of about 10%.", "Where the asymmetry is near 1, Vzz's sign and axis say little."]}, "run_times": {"this_property": ["r²SCAN+rVV10 single point with electric field gradients (62 atoms, 84 k-points): 29 s on 16 vCPUs (AMD EPYC).", "r²SCAN+rVV10 single point (62 atoms, 84 k-points): 58 s on 16 vCPUs (AMD EPYC).", "Together these used 23 vCPU-minutes."]}}